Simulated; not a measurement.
{"formula": "Mg5PdAu2", "space_group": "Pbam", "property": "Mössbauer parameters", "of": {"nucleus": "197Au"}, "method": {"name": "r²SCAN", "program": "dft", "known_error": "Those of linear gold(I) were 11 to 38% too small, and those of square-planar gold(III) up to 1.9 mm/s off, most of all where the measured one is near zero."}, "notes": ["Spin–orbit coupling is left out, which can move the gradients at and beside Au. In our tests it moved some heavy elements' by next to nothing, and Bi's in Bi₂Se₃ by over half.", "The line was fitted to shifts from −1.47 to +2.45 mm/s, so one outside that range may be further off."], "structure": {"cell": {"a": 5.74, "b": 11.196, "c": 4.445}, "sites": [["Mg", "2a", 0, 0, 0], ["Mg", "4g", 0.1076, 0.2669, 0], ["Mg", "4h", 0.1719, 0.6073, 0.5], ["Pd", "2c", 0, 0.5, 0], ["Au", "4h", 0.1583, 0.8634, 0.5]], "relaxed_in": "r²SCAN", "starting_structure": "a calculated one from the Alexandria database"}, "values": {"sites": {"Au": {"isomer_shift_mm_per_s": null, "quadrupole_splitting_mm_per_s": 0.88, "Vzz_1e21_V_per_m2": 8.05, "asymmetry": 0.45, "Vzz_axis": "at 33° to its shortest bond (to Mg)"}}}, "ground_state": {"method": "r²SCAN", "program": "dft", "energy_above_hull_meV_per_atom": 33, "magnetic_order": "none"}, "notes_on_the_results": {"notes": ["The parameters are for atoms at rest. Velocities are for the γ ray of 77.3 keV. The splitting has the sign of eQVzz, for the ground level's tabulated quadrupole moment Q of +547 mb (Stone, IAEA, INDC(NDS)-0833, 2021).", "At Au the isomer shift comes out as +5.03 mm/s.", "At Au, a coarser mesh of k-points changes the quadrupole splitting by 0.05 mm/s.", "By Löwdin's projections in the DFT code, Au's d orbitals hold 9.83 electrons, and dxy + dx²−y² − (dxz + dyz)/2 − dz² is −0.01, with z along the axis of Vzz. These counts move charge from anions to cations, so they compare only between sites with like neighbours, and to about 0.03 electron. A positive imbalance makes Vzz more positive, but uneven p orbitals, which aren't counted, often outweigh it.", "The isomer shift is against a source in Pt, from the density at the nucleus by a straight line that is fitted to the measured shifts of 12 sites. It misses those by nearly a fifth of their range, so the shift isn't given as a value."]}, "run_times": {"this_property": ["r²SCAN single point with electric field gradients (16 atoms, 640 k-points): 2.2 min on 4 vCPUs (Intel Xeon).", "r²SCAN single point with electric field gradients on a coarser k-mesh as a check (16 atoms, 288 k-points): 81 s on 4 vCPUs (Intel Xeon).", "r²SCAN single point (16 atoms, 336 k-points): 21 s on 16 vCPUs (AMD EPYC).", "Together these used 20 vCPU-minutes."]}}